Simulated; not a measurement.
{"series": "Selective deposition: each precursor, with no inhibitor, on two surfaces. The first is bare Cu(111), and the second is dried amorphous SiO₂, with strained, exposed Si and 1.4 free OH per nm²", "what_changes": "the precursor", "about": "These values are gathered from the members' own records, and the series may have further members that aren't given here. A pair of members is compared in the methods that have both. The methods disagree on it if two put it in opposite orders, each by more than any stated margin, and it's otherwise too close to tell if one is within that margin. Signs are counted likewise. A percentage is null where the mean size is within the margin. Agreement between methods doesn't show that they're right.", "quantities": [{"quantity": "log₁₀ of the precursor's uptake on the first surface over that on the second, at 250 °C"}, {"quantity": "the precursor's binding energy on the first clean surface less that on the second, in eV, which is negative where the first binds it more strongly", "methods_and_checks": ["Plane-wave PAW DFT, on periodic slabs. Learned potentials quenched any glass and proposed the poses and paths, and r²SCAN+rVV10 refined the lowest, so it gives the structures, bond lengths and charges. The other functionals' energies are single points on those structures, with hybrids only where the slab has a gap. A lower pose or path may exist, and only a few sorts of first reaction were searched. This method's transition states missed our check against measurements: r²SCAN+rVV10 put 18 of 19, mostly of small molecules on silicon and metals, lower against the gas than experiments do, and was off by 0.38 eV on average (76% of their mean size, or 3.7 decades in a rate at 250 °C), and rev-vdW-DF2 by 0.30 eV (59%). A second check judged r²SCAN+rVV10's mean errors by pass marks that we fixed beforehand. Its measurements are mostly of small molecules, and its desorptions mostly of weakly bound ones, near 200 K. The 55 free-energy barriers to desorption from metals were 22% off, mostly too high, which passes, but is no better than guessing one value for all (rev-vdW-DF2 was 30% off, mostly too low, and misses). Without Au and Ag r²SCAN+rVV10's error is 32%, which would miss. The 31 on bare oxides and graphite were 18% off, which passes (rev-vdW-DF2 was 29% off, and misses). The 20 prefactors of desorption were 1.5 decades off, mostly too high, which only just passes, but is no better than guessing one value for all. The 16 free-energy barriers to a first reaction on metals were 26% off, mostly too low, which misses (rev-vdW-DF2 was 26% off, mostly too low, and misses). The 14 free-energy barriers to a layer's decomposition on metals were 51% off, mostly too high, which misses, and is no better than guessing one value for all (rev-vdW-DF2 was 50% off, and misses). The worst was four times too high, in a perfect layer that left its fragments no free site, and 3 more layers gave no value. The 10 chances that a precursor reacts at a collision were 4.2 decades off, too high in 8, which misses, and is no better than guessing one value for all (rev-vdW-DF2 was 4.0 decades off, too high in 8, and misses). About half of those references are our estimates from the dose that saturates a face, whereas the calculation is for its best site. The 12 chances that H₂ or CH₄ reacts at a collision with a metal were 1.6 decades off, too high in 12, which passes (rev-vdW-DF2 was 1.0 decades off, too high in 10, and passes). The 43 full layers' densities were 27% off, which misses. On metals the outcome was right for 42 of 43 molecules that react on heating, and 18 of 27 that leave whole, which misses. Another 5 of its slowest cases hadn't ended. No rate was checked for a precursor of Mo, Ru or Hf, on a native oxide, or for any precursor on a layer. These are calculated steps on ideal slabs, and no forecast of whether or where a film grows, even where the methods agree. A rule that we built on such steps called 22 of 50 published cases of selective deposition rightly (44%), where always saying “no selectivity” gets 25."], "members": [{"member": "Hf(MeCp)₂Me(OMe) [methoxo(methyl)bis(methylcyclopentadienyl)hafnium]", "rev-vdW-DF2": 0.95, "optB88-vdW": 1.19}, {"member": "Hf(NEtMe)₄ [tetrakis(ethylmethylamido)hafnium]", "rev-vdW-DF2": 2.02, "optB88-vdW": 2.2}, {"member": "HfCl₄ [hafnium tetrachloride]", "r²SCAN+rVV10": -0.01, "rev-vdW-DF2": 0.28, "optB88-vdW": 0.47}, {"member": "HfCp(NMe₂)₃ [(cyclopentadienyl)tris(dimethylamido)hafnium]", "note": "Its binding on Cu(111) has these doubts. The bound molecule comes within 2.3 Å of its periodic image, so its energy includes that contact. Its binding on dried SiO₂ has these doubts. The bound molecule has a bond far longer than in the gas (Hf–N, by 23%), so it's only loosely called whole.", "r²SCAN+rVV10": 2.23, "rev-vdW-DF2": 2.44, "optB88-vdW": 2.56}]}]}